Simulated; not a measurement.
{"formula": "C6H8N2O2", "space_group": "P-1", "property": "relaxed structure and formation energy", "method": {"name": "r²SCAN+rVV10", "program": "dft", "known_error": "On molecular and organic crystals with hydrogen in our tests, none with a Hubbard U, it put 14 formation energies 0.1 eV per atom below their measured enthalpies, and made volumes 5% too small, on average. Its competing phases and elements may have used any of our builds. Put on one zero, their energies agreed within 0.13 meV per atom in nine of ten, but about one magnetic run in fifty ended in another state."}, "notes": ["A learned potential took the relaxation's first steps, and DFT finished it. No distortion of lower symmetry was looked for, except any that an order of spins or orbitals brings, so the crystal may be unstable against one.", "The hull is built from a list of measured and predicted phases of these elements, in the same method. Most of those were relaxed by a learned potential and then loosely by DFT, which in a few left the potential's cell as it was.", "The formation energy leaves out zero-point energy, which matters with so much hydrogen, and in our tests those of compounds rich in N–H bonds lay 0.06 to 0.19 eV per atom below their measured enthalpies.", "The cohesive energy is relative to free atoms, and not to free molecules.", "An organic compound can lie far above the hull and still keep, since its bonds change only over high barriers.", "The groups are judged by their atoms' distances, and leave out bonds to metals.", "A label such as C1 counts that element's sites, in the structure's order.", "The formation energy is relative to graphite, H₂ molecules, O₂ molecules and N₂ molecules.", "In a crystal of molecules, the gap in r²SCAN+rVV10 was typically 35 to 45% narrower than by G₀W₀ in our tests."], "structure": {"cell": {"a": 3.788, "b": 5.698, "c": 14.15, "alpha": 100.56, "beta": 96.58, "gamma": 90.84}, "sites": [["C", "2i", 0.0206, 0.2163, 0.224], ["C", "2i", 0.1367, 0.5085, 0.3819], ["C", "2i", 0.1744, 0.4439, 0.2763], ["C", "2i", 0.2366, 0.3065, 0.0771], ["C", "2i", 0.255, 0.7636, 0.4284], ["C", "2i", 0.3415, 0.5853, 0.2268], ["H", "2i", 0.048, 0.9934, 0.9144], ["H", "2i", 0.1416, 0.5254, 0.6093], ["H", "2i", 0.1125, 0.892, 0.391], ["H", "2i", 0.2057, 0.8011, 0.504], ["H", "2i", 0.2837, 0.3807, 0.4194], ["H", "2i", 0.4625, 0.7591, 0.2591], ["H", "2i", 0.5027, 0.6241, 0.0931], ["H", "2i", 0.4615, 0.2035, 0.5733], ["O", "2i", 0.1475, 0.9271, 0.7416], ["O", "2i", 0.2645, 0.2469, 0.9891], ["N", "2i", 0.0672, 0.164, 0.126], ["N", "2i", 0.3729, 0.5175, 0.1302]], "relaxed_in": "r²SCAN+rVV10", "before_relaxation": {"source": "a measured one from the Crystallography Open Database", "space_group": "P-1", "cell": {"a": 3.919, "b": 5.754, "c": 14.366, "alpha": 100.03, "beta": 96.11, "gamma": 92.37}, "sites": [["C", "2i", 0.0133, 0.2176, 0.2209], ["C", "2i", 0.136, 0.5065, 0.3766], ["C", "2i", 0.1729, 0.4443, 0.2723], ["C", "2i", 0.2332, 0.307, 0.0759], ["C", "2i", 0.256, 0.7591, 0.4224], ["C", "2i", 0.3415, 0.5832, 0.2235], ["H", "2i", 0.043, 0.965, 0.9122], ["H", "2i", 0.116, 0.521, 0.6161], ["H", "2i", 0.134, 0.871, 0.3862], ["H", "2i", 0.205, 0.786, 0.4857], ["H", "2i", 0.258, 0.396, 0.4096], ["H", "2i", 0.457, 0.744, 0.2522], ["H", "2i", 0.479, 0.609, 0.0908], ["H", "2i", 0.482, 0.217, 0.5819], ["O", "2i", 0.1523, 0.9227, 0.7443], ["O", "2i", 0.2597, 0.2469, 0.9897], ["N", "2i", 0.0615, 0.1676, 0.1249], ["N", "2i", 0.3737, 0.5155, 0.1275]]}}, "values": {"formation_energy_eV_per_atom": -0.371, "energy_above_hull_meV_per_atom": 115, "cohesive_energy_eV_per_atom": 4.83, "band_gap_eV": 3.64, "gap_is_direct": false, "least_direct_gap_eV": 3.79, "density_g_per_cm3": 1.56, "volume_Å3_per_atom": 8.28, "magnetic_order": "none", "covalent_groups_of_non_metals_per_formula_unit": {"C6H8N2O2": 1}, "dimensions_of_bonding": 0, "is_polar": false, "nearest_neighbours_Å": {"H–N": 1.03, "C–H": 1.08, "C–O": 1.23, "C–C": 1.35}, "neighbours": {"C1": "1 O at 1.23 Å, 1 N at 1.40 Å and 1 C at 1.45 Å", "C2": "2 H at 1.09 and 1.10 Å (104° apart) and 2 C at 1.50 and 1.52 Å (C–C–C 115°)", "C3": "3 C (1 at 1.35, 1 at 1.45 and 1 at 1.50 Å)", "C4": "1 O at 1.25 Å and 2 N at 1.36 Å", "C5": "3 H at 1.09 Å and 1 C at 1.52 Å", "C6": "1 H at 1.08 Å, 1 C at 1.35 Å and 1 N at 1.37 Å (C–C–N 122°)", "H1 and H7": "1 N at 1.03 Å, facing 1 O at 1.76 to 1.79 Å (N–H···O 168 to 175°)", "H2, H3, H4, H5, H6 and H8": "1 C at 1.08 to 1.10 Å", "O1 and O2": "1 C at 1.23 to 1.25 Å", "N1 and N2": "1 H at 1.03 Å and 2 C at 1.36 to 1.40 Å (C–N–C 123 to 126°)"}, "lowest_mixture_of_other_formulas": [{"formula": "NH3·H2O", "space_group": "Pbca", "share_of_atoms": 0.389, "formation_energy_eV_per_atom": -0.675}, {"formula": "NH4CH2O2N", "space_group": "Ibam", "share_of_atoms": 0.306, "formation_energy_eV_per_atom": -0.731, "structure_is_from": "the Materials Project"}, {"formula": "C", "share_of_atoms": 0.306}], "energy_above_that_mixture_meV_per_atom": 115}, "measured": ["Measured at 150 K: a = 3.919 Å, b = 5.754 Å, c = 14.366 Å, α = 100.03°, β = 96.11° and γ = 92.37° (Barnett et al., New Journal of Chemistry, 2008; COD 7052009). The relaxed volume is 5.8% smaller. In the measured cell, the relaxed fractional coordinates put every atom but H within 0.09 Å of its measured place, and every H within 0.27 Å. A measured place of H is often rough, above all where it was found with X-rays, which hardly see H and put it too near the atom that it is bonded to.", "Measured: volume 8.79 Å³/atom (150 K, diffraction)."], "notes_on_the_results": {"notes": ["Its volume ends 6% smaller than in the measured structure from which it began. The calculation leaves out thermal and zero-point expansion.", "The strongest bonds, judged by their lengths, form separate C₆H₈O₂N₂ groups, and the shortest contact between those is H–O at 1.76 Å. Between atoms other than H it is O–N at 2.79 Å.", "Learned potentials relaxed some other structures of this formula and put them higher, and DFT didn't calculate them. The nearest are in space groups Pbcn, P2_1/c and Pna2_1, and are estimated to lie about 95, 130 and 205 meV per atom higher.", "The relaxed crystal is itself among the listed phases, and the Materials Project or the COD lists a sample in its space group.", "No moments survive from a start with parallel spins.", "The band gap is indirect, from the zone-boundary point k = (0.5, −0.5, 0) to a point near k = (0.04, −0.33, 0.33). The least direct gap lies at the zone-boundary point k = (0, 0.5, 0). Here k is in the reciprocal axes of the conventional cell."]}, "run_times": {"relaxation_and_ground_state": ["The learned potential PET-MAD, first guess at the structure, which DFT may not use (36 atoms): 26 s on 4 vCPUs (Intel Xeon).", "r²SCAN+rVV10 single point (36 atoms, 32 k-points, spin-polarised): 19 s on 4 vCPUs (Intel Xeon 6975P-C).", "r²SCAN+rVV10 relaxation (36 atoms, 32 k-points, 13 steps): 54 s on 4 vCPUs (Intel Xeon 6975P-C).", "r²SCAN+rVV10 relaxation (36 atoms, 36 k-points, 2 steps): 3 s on one H100 GPU.", "r²SCAN+rVV10 relaxation (36 atoms, 140 k-points, 2 steps): 8 s on 16 vCPUs (AMD EPYC).", "r²SCAN+rVV10 single point with band energies, 2 runs (36 atoms, 36 k-points): 3 s (bands at 61 k-points) and 3 s (bands at 159 k-points) on one H100 GPU.", "Together these used 8.7 vCPU-minutes and 9 s of an H100."]}}